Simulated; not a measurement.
{"formula": "MgPd6Al8", "space_group": "R-3", "property": "electric field gradients and quadrupole couplings", "method": {"name": "r²SCAN", "program": "our DFT code", "known_error": "In our tests on 74 crystals, 83 quadrupole couplings of various elements lay typically 10% from the measured ones, and within 25% four times in five, though small ones can be far off."}, "notes": ["The gradients are for atoms at rest. Vzz is the tensor's principal value of largest size. A coupling is the size of eQVzz/h, for the isotope's tabulated quadrupole moment Q (Stone, IAEA, INDC(NDS)-0833, 2021). A site's number counts its element's sites in the structure's order.", "The gradient at Pd is what is left of large parts that cancel. In our repeats of gradients over 0.3 × 10²¹ V/m² that passed our other checks, our DFT code's and VASP's sizes differed by over a quarter at 3 of 36 sites of Pd and 12 of 55 of Pt."], "caution": "Some of these results are doubtful; see the notes after them.", "values": {"sites": {"Mg": {"Vzz_1e21_V_per_m2": 2.68, "asymmetry": 0.0, "isotope": "25Mg", "quadrupole_coupling_size_MHz": 12.9, "highest_NQR_line_MHz": 3.87}, "Pd": {"Vzz_1e21_V_per_m2": -3.23, "asymmetry": 0.13, "isotope": "105Pd", "quadrupole_coupling_size_MHz": 51.5, "highest_NQR_line_MHz": 15.4}, "Al1": {"Vzz_1e21_V_per_m2": 4.17, "asymmetry": 0.0, "Vzz_axis": "along c", "isotope": "27Al", "quadrupole_coupling_size_MHz": 14.8, "highest_NQR_line_MHz": 4.44}, "Al2": {"Vzz_1e21_V_per_m2": -2.71, "asymmetry": 0.13, "Vzz_axis": "along c (towards a neighbouring Pd)", "isotope": "27Al", "quadrupole_coupling_size_MHz": 9.6, "highest_NQR_line_MHz": 2.87}}}, "structure": {"cell": {"a": 7.358, "c": 15.484}, "sites": [["Mg", "3a", 0, 0, 0], ["Pd", "18f", 0.0003, 0.3395, 0.947], ["Al", "6c", 0, 0, 0.3337], ["Al", "18f", -0.0004, 0.3322, 0.1179]], "relaxed_in": "r²SCAN", "starting_structure": "a calculated one from the Alexandria database"}, "ground_state": {"method": "r²SCAN", "program": "our DFT code", "energy_above_hull_meV_per_atom": 17, "magnetic_order": "none"}, "notes_on_the_results": {"notes": ["By Löwdin's projections, Al1's p orbital along the axis of Vzz holds 0.54 electrons, and the two across it 0.81 each on average; Al2's p orbital along the axis of Vzz holds 0.88 electrons, and the two across it 0.69 each on average. These counts move charge from anions to cations, so they compare only between sites with like neighbours, and to about 0.03 electron. In our tests such counts followed large changes of a gradient, but not always those of about 10%.", "At Mg and Pd, a coarser mesh of k-points may change the gradient by up to a quarter, or by 0.04 × 10²¹ V/m² where it is small."]}, "run_times": {"this_property": ["Our DFT code, r²SCAN single point with electric field gradients, 2 runs (15 atoms): 10 s (448 k-points) and 18 s (10×10×10 k-mesh) on 16 vCPUs (AMD EPYC).", "Our DFT code, r²SCAN single point (15 atoms, 448 k-points): 15 s on 16 vCPUs (AMD EPYC).", "Together these used 11 vCPU-minutes."]}}